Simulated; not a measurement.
{"defect": "a dangling bond on Si, backed by two C and one O", "passivant": "H", "place": "0.7 Å into the 3C-SiC from interface 1, 3C-SiC(001) under SiO₂", "stack": "SiO₂ on 3C-SiC(001)", "series": ["H on the dangling bonds in a stack of SiO₂ on 3C-SiC(001)"], "model": "The clean cell has 270 atoms and is 11.1 × 11.1 Å in the plane. It repeats 14 Å of 3C-SiC and 11 Å of amorphous SiO₂, with no vacuum. In the plane the 3C-SiC has r²SCAN's lattice constant (a = 4.357 Å). The film is one small, fully bonded network of about 2.2 g/cm³, which stands in for the glass. Interface 1 has 24 Si–O bonds to the film. Interface 2 has 25 Si–O bonds to the film. The cell is one of 48 networks that were annealed by switching bonds under a model of springs, with four H atoms on chosen sorts of site. The learned potential PET-MAD relaxed the lowest, and r²SCAN chose among eight for a low energy, a clean gap, a small field in the channel and a usual density. The cell was aged until 47 anneals and pushes with PET-MAD proposed nothing that r²SCAN put 0.01 eV lower. r²SCAN then relaxed its atoms and its period. A real interface has many local structures, and this is only one.", "method": "Plane-wave PAW DFT in our DFT code, with waves that fade out about a cutoff of 510 eV and end at 561, the one k-point (¼, ¼, ¼) and 0.01 eV of Gaussian smearing. The meta-GGA r²SCAN and the screened hybrid HSE06 each relaxed all the atoms, at a fixed lattice. The learned potential PET-MAD, which knows no charge, relaxed 12 starts of the bare defect and 13 with the passivant, and proposed their forms. Rough neutral single points, and then the relaxed states' orbitals, suggested which charges could be stable with the Fermi level between about -1.6 and 3.8 eV on HSE06's scale below. No charge past ±4 was tried, nor past ±2 in a cell that differs from the clean one only by an O atom or an added H. r²SCAN relaxed the likeliest forms, and any that were built by rule, with the charge +1, 0 or −1 when bare and +2, +1 or 0 with the passivant. In each charge that the passivated one held, it also relaxed any new form among the lowest two that another learned potential found from those forms and 32 or more distortions. HSE06 relaxed the lowest of them, and further starts. Each charge's lowest state was then solved again with a free spin and a search for lower electronic states. A charge counts only if it stays at the defect, and its periodic images are removed by this study's own solution of Komsa and Pasquarello's model for layered dielectrics. The single points are only of the charges that HSE06 holds. So small a cell can't show a shallow level. A layer's band edges are calculated apart, in the same functional on a k-mesh, and lined up by the potential at its inner atoms. They are the bulk material's, and lack a thin layer's confinement, though a monolayer's are those of the lone sheet. A crystal's have r²SCAN's shift from spin–orbit coupling, which nothing else has, and a glass's lie in the tails of its bands. No energy has vibrations or temperature.", "known_errors": "Against 10 measured activation energies of H₂'s reaction with dangling bonds and of the H's loss, with zero-point terms, HSE06 was 0.35 eV off on average (16% of their size). That missed our marks, but beat predicting no change between like cases. The others' mean misses were: HISS 0.36 eV (17%), r²SCAN 0.39 eV (18%). At the Si and Ge of a channel, its barriers counted from H₂ in the gas were on average 0.33 eV too low (21%), and its energies to free an H atom 0.48 eV too high (18%). Some of the measured barriers count from H₂ dissolved in the oxide, which could move that first error by 0.1 eV (6%) either way. Those are all in Si, SiGe, SiC or SiO₂, and no other material's, passivant's or step's energy was checked. r²SCAN's anharmonic X–H stretches were on average 2.6% from 12 measured ones, some of them on free surfaces. That failed our check, as it did no better between like cases than predicting no change. Against 10 measured levels of dangling bonds at Si and SiC under SiO₂, HSE06 was 0.58 eV off on average (28% of the gap). That failed our check, as it did no better between like cases than predicting no change. On Si its +1/0 levels were on average 0.31 eV too low (28%), and its 0/−1 levels 0.13 eV too high (12%). On SiC those of a C adatom over a second-layer C, which may not be the measured centre, were 2.01 eV too high (62%). On the hollow site, which was tried afterwards, its +1/0 level was 0.43 eV too low (13%), and its 0/−1 level 0.92 eV too high (28%). Against 46 measured levels of main-group defects in bulk crystals, placed in the middle of such stacks' channels, HSE06 gave a value for 43, and was 0.13 eV off on average (7% of the gap). That missed our marks, but beat predicting no change between like cases. Against 24 measured levels of transition metals placed likewise, HSE06 was 0.18 eV off on average (13% of the gap). That passed our check. Against 9 measured levels in insulators, which are less surely assigned, HSE06 gave a value for 7, and was 0.54 eV off on average (8% of the insulator's calculated gap), mostly too low. That missed our marks, but beat predicting no change between like cases. Against 36 measured valence offsets at insulators, HSE06 was 0.73 eV off on average (36% of their size), mostly too low. That missed our marks, but beat predicting no change between like cases. HSE06's isotropic hyperfine couplings were a median of 22% from 9 measured ones. That missed our marks, but beat predicting no change between like cases. This stack's HSE06 barrier for electrons from the valence edge of 3C-SiC into amorphous SiO₂, as a mean over its interfaces, is 0.64 eV (11%) under one laboratory's measurement. A 4×4 k-mesh moved r²SCAN's formation energies of seven defects by up to 0.03 eV (about 1%) in a stack on Si that is 12 Å wide, and a Si vacancy's by 0.18 eV (about 5%) in one of 11 Å. The search for forms had one round unless the method says two, and it can miss a lower one, above all in a glass. After one round, a harder search put some charge over 0.1 eV lower in r²SCAN in 18 of 70 random defects, by 0.55 eV on average (19% of those formation energies) and up to 1.3. After two, a third round did so in 8 of 50 others, by 0.47 eV on average (23% of those formation energies) and up to 1.0. A state with fewer than two unpaired electrons had our DFT code's light search for lower electronic states, and its standard one lowered none of 180 such states. In 139 defects, VASP's r²SCAN levels on the same structures differed by 0.02 eV on average (0.8% of the first layer's HSE06 gap). In 73 cases drawn at random, a wider search from another seed found a passivated form over 0.1 eV lower in r²SCAN for 21, by up to 3.44 eV (74% of its binding energy). In 69 cases, VASP's r²SCAN binding energy on the same structures differed by 0.03 eV on average (0.5%).", "notes": ["The passivated site is the clean stack's own, which was built round this H.", "In each charge the search preferred forms in which the passivant stays as a cap on that atom. One with other bonds can be lower.", "The lone interstitial: In HSE06's charge +1 it brings the new bonds C126–H271 and Si138–H271. In HSE06's charge −1 it brings the new bonds Si136–H271 and Si138–H271.", "Bare: At a level outside the gap of 3C-SiC, one of the two charges would in time give its carrier to those bands. It stays at the defect here, since this thin cell's gap is wider or its own atoms hold it.", "With the passivant: Other charges were tried only in r²SCAN, which gave none that HSE06 took up. This cell can't show a shallow level."], "conventions": "Edges, levels and orbitals count from each functional's own valence edge of 3C-SiC, where that layer comes nearest to the bare defect, though a lone interstitial inside that layer counts from the edge at its own place. A built-in field makes that edge vary with depth, which moves any energy that changes the charge. A binding energy is what it takes to remove the passivant, and a reaction energy is negative where passivation gives energy off. An energy at an edge or at mid-gap has the Fermi level there in 3C-SiC, and each defect in its lowest held charge. Atoms keep their numbers in the clean stack, added ones follow those, and z runs across the layers. Each near atom is at its periodic image nearest the defect, so a bond may cross the cell's edge. An IAO charge is an atom's charge in our DFT code's intrinsic atomic orbitals.", "band_edges_eV": {"HSE06": {"3C-SiC": {"valence": 0.0, "conduction": 2.22}, "amorphous SiO₂": {"valence": -2.13, "conduction": 5.34}}, "HISS": {"3C-SiC": {"valence": 0.0, "conduction": 2.75}, "amorphous SiO₂": {"valence": -2.45, "conduction": 6.09}}, "TASK": {"3C-SiC": {"valence": 0.0, "conduction": 1.99}, "amorphous SiO₂": {"valence": -1.98, "conduction": 6.51}}, "r²SCAN": {"3C-SiC": {"valence": 0.0, "conduction": 1.72}, "amorphous SiO₂": {"valence": -1.73, "conduction": 4.63}}, "G₀W₀ from HSE06, in the bulk crystal, on HSE06's scale, with no like correction to the defect's levels": {"known_error": "G₀W₀'s edges aren't shown to be better than the hybrids'. It has no vertex terms or vibrations, its gap of Si is 1.41 eV, or 26% over the 1.12 measured at room temperature, and a start from r²SCAN made seven crystals' gaps 6 to 15% narrower.", "3C-SiC": {"valence": -0.69, "conduction": 2.13}}}, "binding_energy_eV": {"against a free H atom": {"with both in charge 0": {"HSE06": 3.77, "HISS": 3.87, "r²SCAN": 3.78}, "at the valence edge": {"HSE06": 2.32, "HISS": 2.17, "r²SCAN": 2.8}, "at mid-gap": {"HSE06": 3.43, "HISS": 3.54, "r²SCAN": 3.65}, "at the conduction edge": {"HSE06": 3.77, "HISS": 3.87, "r²SCAN": 3.78}}, "against interstitial H, as found at one place 3.5 Å into the 3C-SiC": {"at the valence edge, where HSE06 gives that the charge +1": {"HSE06": 0.61, "r²SCAN": 1.39}, "at mid-gap, where HSE06 gives that the charge +1": {"HSE06": 2.83, "r²SCAN": 3.11}, "at the conduction edge, where HSE06 gives that the charge −1": {"HSE06": 3.38, "r²SCAN": 3.4}}}, "reaction_energy_at_mid-gap_eV": {"exchanging atoms with H₂ molecules": {"HSE06": -1.17, "HISS": -1.28, "r²SCAN": -1.32}}, "effect on the gap of 3C-SiC": {"bare, it has a deep level in the gap; with the passivant, it is neutral across the gap": ["HSE06", "HISS", "r²SCAN"]}, "lowest_held_charges_as_the_Fermi_level_rises_through_that_gap": {"bare": {"HSE06": ["+1", "0"], "HISS": ["+1", "0"], "TASK": ["+1", "0"], "r²SCAN": ["+1", "0"]}, "passivated": {"HSE06": ["0"], "HISS": ["0"], "r²SCAN": ["0"]}}, "charge_transition_levels_eV": {"bare": {"+1/0": {"HSE06": 1.45, "HISS": 1.7, "TASK": 1.19, "r²SCAN": 0.99}, "0/−1": {"HSE06": 2.89, "HISS": 3.37, "TASK": 2.85, "r²SCAN": 2.51}}, "passivated": "No deep level was found."}, "agreement_of_the_functionals": {"spread_of_the_binding_energy_at_mid-gap": "0.22 eV, or 6% of HSE06's binding energy", "all_give_the_reaction_with_the_elements_one_sign": true, "all_give_one_effect_on_the_gap": true}, "bare_at_mid-gap_in_HSE06": [{"charge": "+1", "net_spin_moment_mu_B": 0, "atoms": [{"atom": "Si167", "bonds_angstrom": {"O213": 1.602, "C155": 1.796, "C154": 1.797}, "bond_angles_degrees": [113.8, 114.2, 122.0], "iao_charge": 1.41, "iao_charge_in_the_clean_stack": 1.13}], "largest_move_of_a_host_atom_angstrom": {"within 5 Å": 0.27, "beyond": 0.12}, "localised_orbitals": [{"eV": 2.08, "spin": "both", "filling": 0.0, "share_on_the_near_atoms": 0.7, "largest_shares": {"Si167": 0.35, "C155": 0.07, "C154": 0.06}}], "included_correction_for_periodic_images_eV": 0.11}], "passivated_in_HSE06": [{"charge": "0", "net_spin_moment_mu_B": 0, "atoms": [{"atom": "Si167", "bonds_angstrom": {"H170": 1.454, "O213": 1.646, "C155": 1.878, "C154": 1.894}, "bond_angles_degrees": [106.8, 107.4, 108.4, 109.2, 110.6, 114.3], "iao_charge": 1.13, "iao_charge_in_the_clean_stack": 1.13}, {"atom": "H170", "bonds_angstrom": {"Si167": 1.454}, "iao_charge": -0.1, "iao_charge_in_the_clean_stack": -0.1}], "distances_across_the_defect_angstrom": {"Si167–H170": 1.45}, "largest_move_of_a_host_atom_angstrom": {"within 5 Å": 0.01, "beyond": 0.0}, "included_correction_for_periodic_images_eV": 0.0, "near_atoms_angstrom": {"Si167": [-0.43, -0.25, -0.53], "H170": [0.43, 0.25, 0.53], "O213": [-1.69, -1.03, 0.18], "C155": [0.57, -1.49, -1.54], "C154": [-1.16, 1.08, -1.65], "O229": [-1.27, 2.21, 0.79], "O234": [1.89, 1.64, 1.19], "Si163": [-2.16, 2.2, -0.55], "Si157": [2.52, 1.85, -0.31], "Si143": [1.86, -0.54, -2.57], "Si169": [1.17, -2.97, -0.51], "Si141": [0.16, 2.01, -2.62], "Si166": [-2.8, -1.77, -0.74], "C145": [3.13, 0.39, -1.44], "O240": [1.68, -1.37, 2.89], "Si140": [-0.69, -2.29, -2.75], "Si139": [-2.4, 0.3, -2.82], "O221": [3.5, -0.94, 1.04], "Si181": [1.78, 2.34, 2.66]}}], "hydrogen's_vibrations_in_r²SCAN": {"charge": "0", "stretches_with_only_that_bond's_atoms_moving_per_cm": [{"bond": "Si167–H170", "length_angstrom": 1.452, "with_H": {"harmonic": 2418, "anharmonic_fundamental": 2361}, "with_D": {"harmonic": 1740, "anharmonic_fundamental": 1710}}], "harmonic_modes_of_its_H_with_all_other_atoms_held_per_cm": [774, 831, 2381], "their_zero_point_energy_eV": {"H": 0.247, "D": 0.175}}, "charges_tried_and_not_held_with_the_passivant": {"r²SCAN": {"+2": "a hole lay in the stack's own filled states, wholly or in part", "+1": "a hole lay in the stack's own filled states, wholly or in part"}}, "run_times": ["r²SCAN relaxation in our DFT code, 5 runs (269 to 270 atoms): 36 to 261 s each on 16 vCPUs (AMD EPYC, AMD EPYC 9755, Intel Xeon 6975P-C).", "search of the defect's forms with the learned potential PET-MAD, 4 runs (269 to 271 atoms): 333 to 407 s each on 16 vCPUs (AMD EPYC, Intel Xeon).", "r²SCAN single point with a search for lower states in our DFT code, 4 runs (269 to 270 atoms): 91 to 243 s each on 16 vCPUs (AMD EPYC, Intel Xeon).", "r²SCAN rough single points on the proposed forms in our DFT code, 10 runs (269 to 271 atoms): 83 to 151 s each on 16 vCPUs (AMD EPYC 9755, Intel Xeon 6975P-C).", "HSE06 relaxation in our DFT code, 4 runs (269 to 270 atoms): 219 to 765 s each on 16 vCPUs (AMD EPYC, Intel Xeon, Intel Xeon 6975P-C).", "HSE06 single point with a search for lower states in our DFT code (270 atoms): 30 s on one H200.", "HSE06 single point with a search for lower states in our DFT code, 7 runs (269 to 271 atoms): 29 to 34 s each on one H100.", "HISS single point with a search for lower states in our DFT code, 4 runs (269 to 270 atoms): 43 to 47 s each on one H100.", "HISS single point with a search for lower states in our DFT code (270 atoms): 49 s on one H200.", "TASK single point with a search for lower states in our DFT code, 3 runs (269 atoms): 11 to 17 s each on one H100.", "TASK single point with a search for lower states in our DFT code (270 atoms): 91 s on 16 vCPUs (AMD EPYC).", "r²SCAN relaxation in our DFT code, 20 runs (270 to 271 atoms): 10 to 17 s each on one H100.", "relaxations with a learned potential, and not DFT, 7 runs (270 to 271 atoms): 6 to 25 s each on one shared H100.", "r²SCAN single point with a search for lower states in our DFT code, 4 runs (270 to 271 atoms): 11 to 12 s each on one H100.", "HSE06 relaxation in our DFT code, 6 runs (270 to 271 atoms): 13 to 22 s each on one H100.", "r²SCAN displacements of hydrogen in our DFT code (270 atoms): 445 s on 16 vCPUs (Intel Xeon 6975P-C)."]}